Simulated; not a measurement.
{"title": "Infrared bands before and after a step. Dissociative adsorption, on bare monoclinic HfO₂(-111): MoO₂Cl₂ dissociates at its bond to Cl", "sort": "dissociative adsorption", "process": "Steps of this sort occur in chemical vapour and atomic layer deposition. These molecules and this surface are one of many combinations that were calculated for comparison, and need not be a working process.", "equation": "MoO₂Cl₂ → MoO₂Cl* + Cl*", "notation": "A star marks what is bound to the surface.", "surface": "bare monoclinic HfO₂(-111)", "molecules": ["MoO₂Cl₂, dichlorodioxomolybdenum"], "series": [{"series": "on several surfaces: MoO₂Cl₂ dissociates at its bond to Cl", "what_changes": "the surface", "here": "bare monoclinic HfO₂(-111)"}, {"series": "on bare monoclinic HfO₂(-111): a precursor of Mo dissociates at its bond to Cl", "what_changes": "the rest of the precursor", "here": "MoO₂Cl₂"}, {"series": "on bare monoclinic HfO₂(-111): MoO₂Cl₂ loses one Cl after another, the first as it arrives from the gas", "what_changes": "the number of ligands already lost", "here": 0}], "method": {"structures": "The slab was cut from the bulk crystal, with 3 trilayers, of which the lowest is held. Its back is bare and relaxed. The cell has r²SCAN+rVV10's own lattice constants. A learned potential (or in a few steps a rule) proposed the step's product, and r²SCAN+rVV10 in our DFT code relaxed it and the surface before the step. Lower forms may exist. The periodic cell is 11.87 by 12.09 Å at 114°, with about 10 Å of vacuum along z. For this record each method relaxed all but the 36 held atoms again, in that same cell, by our quasi-Newton optimiser on VASP's forces, to 0.015 eV/Å unless a doubt says otherwise.", "dft": "Plane-wave PAW DFT in VASP 6.6.1, with a cutoff of 520 eV, the Γ point alone, Gaussian smearing of 0.01 eV, a dipole correction, and no spin unless a note says so. A value is r²SCAN+rVV10's unless it names another method.", "vibrations": "Each method's force constants are from central differences of its forces, at ±0.03 Å, or ±0.015 Å for an H on C, N, O, F or another H. Only the atoms whose positions are listed move: the added and the reacting groups, some other groups whose bond to H the step stretches, shortens or turns, and some of the atoms that hold them. The others are held in place, and atoms that a translation of the slab relates share their constants.", "bands": "A band gathers nearby modes with one assignment, and gives their summed intensity and their mean wavenumber, weighted by the intensities of r²SCAN+rVV10's modes. Another method's modes, and those with every moving H replaced by D, are matched by overlap, and left out where that is poor. Modes under 300 cm⁻¹ aren't given, nor the slab's own, nor most that are dark because like groups move out of phase. A band's coupling is the kinetic energy that the held neighbours would have as free masses, as a share of its own. It's stated from 4%, where the band is less sure, and the band is left out from 8%, or from 30% for a ligand's own motion. Some that are given still lie among the slab's own phonons, and would mix with them.", "assignments": "Our code makes the assignments, by each bond's share of the potential energy and the bends' kinetic energies. Shares are rough for bends, and for bonds in a ring or a bridge, so a name with a share under half is unsure too. “On” lists a group's bonded neighbours, and a dash says nothing of a bond's order. Symmetric and antisymmetric compare a bridge's bonds to like atoms, and otherwise the like bonds of the atom that is named first. A skeletal bend changes the directions of the named atom's bonds to heavy atoms. Its share is scaled down above 1100 cm⁻¹, where such motion is mostly recoil. A force constant is the Cartesian one between the bond's two atoms, along the bond, and not a valence one.", "intensities": "An intensity is the usual double-harmonic one, per mole of cells, for only the named directions of the field. The normal one is from the slope of the whole cell's dipole, so it includes the slab's screening, and is that for a field in the vacuum. The in-plane one sums both directions, from PBEsol's Born charges by perturbation theory, with no dipole correction. These are rough on so few k-points, and what their sum misses zero by is taken off the slab's own heavy atoms."}, "known_errors": ["Against 27 measured bands of groups on oxides and nitrides, mostly as powders or films, r²SCAN+rVV10's wavenumbers (with anharmonicity for stretches of H, and otherwise harmonic) are a median 1.5% off, or 27 cm⁻¹, with 11 too high. 25 are within 6%, and the worst is 9% off. Of 24 differences of 20 cm⁻¹ or more between like bands, 19 have the right sign, and their median error is 60%. 2 more measured bands couldn't be matched with a calculated one. 1 hadn't finished, and couldn't turn the verdict. That missed our marks, which were a median of 2.5%, nine in ten within 6%, four signs in five, and differences to 50%.", "Intensities weren't checked on surfaces. In 21 measured bands of 8 small gases, r²SCAN+rVV10's are a median 18% off, and lie between 0.7 and 1.6 times the measured ones, which are themselves unsure by 10 to 20%.", "On 10 structures, letting one more shell of atoms move moved the bands above 1200 cm⁻¹ by a median of under 0.1% (at most 0.9%), and moved or split the lower ones by a median 0.7% (at most 7.4%). The former's intensities of over 10 km/mol changed by a median of under 1% (at most 87%).", "On 10 structures, a cutoff of 800 eV with finer grids (or on a metal a finer k-mesh and semicore shells) moved the bands above 1200 cm⁻¹ by a median 0.4% (at most 0.9%), and moved or split the lower ones by a median 0.2% (at most 2.1%). The former's intensities of over 10 km/mol changed by a median 3% (at most 25%).", "Wavenumbers are unscaled, and are for this one structure at rest, with its periodic images moving in phase. Overtones, Fermi resonances, line widths, temperature, other conformers and sites, and coupling to groups that are held are all left out."], "after_the_step": {"moving_atoms": "Hf₅MoO₄Cl₂", "modes_given": "5 of 36", "bands": [{"assignment": "Mo–O stretch of O on Hf and Mo", "at": "O111", "modes": 1, "harmonic_per_cm": {"r²SCAN+rVV10": 931, "rev-vdW-DF2": 904, "PBEsol": 915}, "normal_intensity_km_per_mol": {"r²SCAN+rVV10": 10, "rev-vdW-DF2": 8.1, "PBEsol": 8.4}, "in_plane_intensity_km_per_mol": {"PBEsol": 290}, "bond_Å": {"r²SCAN+rVV10": 1.72, "rev-vdW-DF2": 1.731, "PBEsol": 1.724}, "force_constant_eV_per_Å2": 41.1}, {"assignment": "Mo–O stretch of O on Hf and Mo", "at": "O110", "modes": 1, "harmonic_per_cm": {"r²SCAN+rVV10": 843, "rev-vdW-DF2": 819, "PBEsol": 828}, "normal_intensity_km_per_mol": {"r²SCAN+rVV10": 20, "rev-vdW-DF2": 19, "PBEsol": 19}, "in_plane_intensity_km_per_mol": {"PBEsol": 450}, "bond_Å": {"r²SCAN+rVV10": 1.76, "rev-vdW-DF2": 1.77, "PBEsol": 1.764}, "force_constant_eV_per_Å2": 32.9}, {"assignment": "Mo–O stretch of O on two Hf and Mo", "at": "O108", "modes": 1, "harmonic_per_cm": {"r²SCAN+rVV10": 716, "rev-vdW-DF2": 697, "PBEsol": 704}, "normal_intensity_km_per_mol": {"r²SCAN+rVV10": 42, "rev-vdW-DF2": 38, "PBEsol": 37}, "in_plane_intensity_km_per_mol": {"PBEsol": 520}, "bond_Å": {"r²SCAN+rVV10": 1.846, "rev-vdW-DF2": 1.855, "PBEsol": 1.847}, "force_constant_eV_per_Å2": 21.4}, {"assignment": "Mo–Cl stretch of Cl on Mo", "at": "Cl113", "share_percent": 75, "modes": 1, "harmonic_per_cm": {"r²SCAN+rVV10": 414, "rev-vdW-DF2": 403, "PBEsol": 411}, "normal_intensity_km_per_mol": {"r²SCAN+rVV10": 42, "rev-vdW-DF2": 31, "PBEsol": 39}, "in_plane_intensity_km_per_mol": {"PBEsol": 4.4}, "bond_Å": {"r²SCAN+rVV10": 2.251, "rev-vdW-DF2": 2.257, "PBEsol": 2.246}, "force_constant_eV_per_Å2": 15.0}], "strongest_left_out_for_their_coupling": ["antisymmetric Hf–O stretch of O on three Hf and Mo", "Mo–O stretch of O on three Hf and Mo", "antisymmetric Hf–O stretch of O on two Hf and Mo", "skeletal bend at Mo on Cl and four O", "Hf–O stretch of O on Hf and Mo"], "agreement": "rev-vdW-DF2's wavenumbers lie a mean 2.9% below r²SCAN+rVV10's, and it agrees on the order of 3 of 3 pairs of bands 20 to 200 cm⁻¹ apart. PBEsol's wavenumbers lie a mean 1.7% below r²SCAN+rVV10's, and it agrees on the order of 3 of 3 pairs of bands 20 to 200 cm⁻¹ apart.", "positions_Å": "Hf84 7.83 5.43 11.84; O87 6.47 3.89 12.32; Hf88 2.02 5.73 12.18; Hf89 7.66 2.01 12.19; Hf91 4.41 3.19 12.39; Hf98 4.92 7.18 12.59; O108 6.64 5.96 13.71; Mo109 6.61 4.30 14.51; O110 7.82 3.06 14.21; O111 5.06 3.55 14.56; Cl112 2.63 6.86 14.40; Cl113 7.02 4.91 16.64"}, "notes": ["No bands were calculated before the step, where the reacting site has only bare atoms."], "run_times": ["r²SCAN+rVV10 relaxation in VASP, after a rough warm-up in PBEsol (113 atoms): 2,178 s on 32 vCPUs (AMD EPYC).", "r²SCAN+rVV10 force constants and dipole derivatives by finite differences in VASP, after a rough warm-up in PBEsol, 3 runs (113 atoms): 6,853 to 15,811 s each on 32 vCPUs (AMD EPYC).", "rev-vdW-DF2 relaxation in VASP, after a rough warm-up in PBEsol (113 atoms): 2,372 s on 16 vCPUs (AMD EPYC).", "rev-vdW-DF2 force constants and dipole derivatives by finite differences in VASP, after a rough warm-up in PBEsol, 2 runs (113 atoms): 6,298 to 14,457 s each on 16 vCPUs (AMD EPYC).", "PBEsol relaxation in VASP, after a rough warm-up in PBEsol (113 atoms): 1,276 s on 16 vCPUs (AMD EPYC).", "PBEsol force constants and dipole derivatives by finite differences in VASP, after a rough warm-up in PBEsol, 2 runs (113 atoms): 4,680 to 16,841 s each on 16 vCPUs (AMD EPYC).", "PBEsol Born charges by perturbation theory in VASP, after a rough warm-up in PBEsol (113 atoms): 12,924 s on 16 vCPUs (AMD EPYC)."]}